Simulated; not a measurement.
{"property": "adsorption energy", "adsorbate": "OH", "adsorbate_name": "hydroxyl radical", "adsorbate_formula": "HO", "surface": "α-cristobalite SiO₂(101) with 4.9 single silanols per nm²", "series": ["Adsorption of OHx on α-cristobalite SiO₂(101) with 4.9 single silanols per nm², changing the number of H", "Adsorption of the radicals CH3, NH2, OH and F on α-cristobalite SiO₂(101) with 4.9 single silanols per nm², changing the element", "Adsorption of OH on hydroxylated crystalline oxides, changing the oxide", "Adsorption of OH on hydroxylated SiO₂, changing its form and face", "Adsorption of OH on the metals, nitrides and oxides that meet in selective deposition, changing the surface", "Adsorption of OH on α-cristobalite SiO₂(101), changing how the surface is ended"], "definition": "The energy of the slab with one adsorbate, less those of the relaxed clean slab and the free adsorbate, so that a negative one means binding. It has no zero-point, thermal or spin–orbit term.", "method": "Plane-wave PAW DFT, with a dipole correction and Gaussian smearing of 0.01 eV, extrapolated to none. r²SCAN+rVV10 relaxed the slabs at a cutoff of 570 eV with the Γ point. rev-vdW-DF2, RPBE-D3, HSE06-D3 and ωB97M-V are self-consistent single points on those structures, at 510 eV (570 for ωB97M-V). D3 is the dftd3 library's, with zero damping for RPBE and Becke–Johnson damping for HSE06. The free adsorbate is in a box, at Γ. The DFT code's cutoffs are the middle of a smooth edge, and its single points have its search for lower electronic states. Its runs with the adsorbate are spin-polarised, with the total moment held.", "slab": "The slab was cut from the bulk crystal, with two sheets of tetrahedra. Its lowest layers are held at the bulk's places, and their cut bonds are capped with H. Its top was annealed with the learned potential PET-MAD-S 1.6, and r²SCAN+rVV10 then chose among several forms. Its cell has 64 O, 32 Si and 16 H, and one adsorbate on one side, which is 0.61 per nm².", "search": "The learned potential PET-MAD with D3 proposed poses from 80 starts and 24 further moves, and a second search proposed other sites for a product. DFT took a few steps in 12 trials, and went on to relax 5. The search was for the whole molecule, and didn't look for its reactions, whose products may lie much lower. Starts were put in contact, so a barrier may lie between the gas and a structure here.", "known_errors": "Against 14 measured energies of small molecules on hydroxylated silica, r²SCAN+rVV10 failed our check. It missed them by 0.51 eV on average (95% of their mean), mostly binding too strongly, and changes between like cases by 0.30 eV (326%). The other methods' errors in the energies were 83% in rev-vdW-DF2, 78% in RPBE-D3, 101% in HSE06-D3 and 93% in ωB97M-V. All but one of those cases set a powder against the best site of a small patch of glass, which has deep hollows and strained Si. They leave out additions across a Si–O bond, by a rule made after the first results. On quartz, the one crystal, r²SCAN+rVV10's error was 5%. None of those adsorbates was a radical or a reactive fragment. In 76 adsorptions of molecules on silicon and, less often, its oxide and nitride, mostly weak ones, the mean differences from our values corrected to CCSD(T) were 8% (0.05 eV) for r²SCAN+rVV10, 10% for rev-vdW-DF2, 12% for ωB97M-V, 15% for RPBE-D3 and 17% for HSE06-D3. In 70 random cases, two searches that were at least as thorough as this one differed by over 0.05 eV in five (by up to 1.2 eV, or about 50%), and in a sixth only one of them found a minimum with the molecule whole. So a lower structure is missed in a few per cent or more. In 25 cases, 1.3 to 2 times the area moved the energy by 0.02 eV on average (1%), and 0.19 at most. In 27 cases on nine crystalline faces, a slab half as thick again moved it by 0.01 eV on average (1%) and 0.08 at most, but on rutile TiO₂(110) the thickness moved it by up to 0.3 eV (12%).", "adsorption_energy_eV": {"r²SCAN+rVV10": -0.58, "rev-vdW-DF2": -0.58, "RPBE-D3": -0.43, "HSE06-D3": -0.53, "ωB97M-V": -0.48}, "agreement": "The 5 functionals agree on the sign. They span 0.15 eV, or 26% of r²SCAN+rVV10's value.", "in_r²SCAN+rVV10": {"geometry": {"about": "A bond here is a distance within 0.4 Å of the sum of two covalent radii, or 0.3 Å with H.", "binding": "No atom of it is within bonding distance of the surface. It donates 1 hydrogen bond and accepts 2 hydrogen bonds.", "hydrogen_bonds_ang": [{"adsorbate O–H···O": 1.75}, {"surface O–H···O": 1.78}, {"surface O–H···O": 1.9}], "height_of_its_lowest_O_over_the_outermost_O_ang": 0.9, "its_most_changed_bonds_free_and_adsorbed_ang": {"O–H": [[0.973, 0.993]]}, "largest_move_in_the_slab_but_for_H_ang": {"O": 0.53}, "shortest_distance_to_its_periodic_images_ang": 12.0}, "parts_of_the_energy_eV": {"straining_the_slab": 0.22, "straining_the_adsorbate": 0.01, "joining_the_two_in_those_shapes": -0.81}, "rVV10's_term_within_the_whole_eV": -0.07, "bader_charges_e": {"net_on_the_adsorbate's_atoms": -0.02, "at_its_closest_bonds_before_and_after": {"adsorbate H": [0.56, 0.64], "surface O (which had bonds to 1 H and 1 Si)": [-1.45, -1.45], "surface H (which had bonds to 1 O)": [0.62, 0.65], "adsorbate O": [-0.56, -0.66]}}, "dipole_of_the_free_adsorbate_debye": 1.64, "shift_of_the_vacuum_level_on_adsorption_eV": -0.07, "moments_muB": {"free_adsorbate": 1.0, "clean_slab": 0.0, "slab_with_the_adsorbate": 1.0, "of_which_on_the_adsorbate_by_hirshfeld": 0.95}, "vibrations": {"about": "Harmonic and unscaled. The slab is fixed. Modes against the surface are rough, and those under 100 cm⁻¹ aren't listed.", "free_per_cm": [3716], "adsorbed_per_cm": [3302, 732, 596, 222, 164, 136], "change_of_zero_point_energy_on_adsorption_eV": 0.09}, "other_relaxed_structures": [{"binding": "No atom of it is within bonding distance of the surface. It donates 1 hydrogen bond and accepts 1 hydrogen bond.", "energy_from_the_same_zero_eV": -0.5}, {"binding": "No atom of it is within bonding distance of the surface. It accepts 2 hydrogen bonds.", "energy_from_the_same_zero_eV": -0.44}, {"binding": "Its O is bonded to 1 Si of the surface. HO came loose from the slab. Within the slab 1 Si–O bond opened.", "energy_from_the_same_zero_eV": -0.6}], "structure": {"about": "In Å, from the slab's nearest atom, with z along the outward normal.", "cell_ang": [[12.857, 0.0, 0.0], [-2.052, 12.692, 0.0], [0.0, 0.0, 25.0]], "adsorbate": ["O -2.17 1.31 0.89", "H -1.30 0.83 0.81"], "nearest_atoms_of_the_slab": ["O 0.00 0.00 0.00", "H -3.30 0.14 0.16", "H -3.28 2.81 0.51", "H 0.01 -0.97 0.02", "O -1.18 1.55 -1.76", "Si 0.18 0.71 -1.47", "O -3.95 -0.43 -0.29", "O -3.95 3.33 0.04", "O 1.42 1.73 -1.39", "Si -2.38 1.54 -2.87", "Si -3.60 3.95 -1.41", "Si -3.81 -0.96 -1.80", "O -3.34 2.79 -2.52"]}}, "orbital_levels_from_the_vacuum_eV": {"about": "A thin slab's edges differ from a thick crystal's, and may be those of either face. An empty level within 1.2 eV of the vacuum is left out.", "r²SCAN+rVV10": {"clean_slab_over_the_whole_zone": {"highest_filled": -8.31, "lowest_empty": -1.59}, "free_adsorbate": {"highest_filled": -7.69, "lowest_empty": -5.34}, "with_the_adsorbate_on_the_mesh": {"highest_filled": -8.09, "lowest_empty": -6.32, "shares_of_those_on_the_adsorbate": [0.0, 0.91]}}, "HSE06": {"clean_slab_over_the_whole_zone": {"highest_filled": -9.17, "lowest_empty": -1.4}, "free_adsorbate": {"highest_filled": -8.82, "lowest_empty": -4.72}, "with_the_adsorbate_on_the_mesh": {"highest_filled": -8.98, "lowest_empty": -5.63, "shares_of_those_on_the_adsorbate": [0.0, 0.92]}}}, "runs_below": "They are those on the slab with its adsorbate, and any that ran out of memory. The references' had like inputs, and are left out with their warnings. The first steps were stopped after six on purpose, which the DFT code can call a failure.", "run_times": ["search for poses with the learned potential PET-MAD-S 1.6.0 and D3 (114 atoms): 970 s on 16 vCPUs (AMD EPYC).", "r²SCAN+rVV10 first steps from several poses in the DFT code, 4 runs (114 atoms): 176 to 865 s each on 8 vCPUs (AMD EPYC).", "r²SCAN+rVV10 relaxation, 5 runs (114 atoms): 145 to 455 s each on 8 vCPUs (AMD EPYC, Intel Xeon).", "relaxations with a learned potential, and not DFT (114 atoms): 10 s on one shared H100.", "r²SCAN+rVV10 forces at displaced structures, for vibrations, in the DFT code (114 atoms): 793 s on 8 vCPUs (AMD EPYC).", "r²SCAN+rVV10 single point, 4 runs (114 atoms): 174 to 478 s each on 8 vCPUs (AMD EPYC, Intel Xeon).", "rev-vdW-DF2 and RPBE single points (114 atoms): 305 s on 8 vCPUs (AMD EPYC).", "HSE06 single point (114 atoms): 23 s on one H200.", "ωB97M-V single point (114 atoms): 56 s on one H200."]}